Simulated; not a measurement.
{"formula": "Pr3Ga3Ge2O10S3", "space_group": "P-62c", "property": "the gap in a hybrid that is tuned to an exact condition in this crystal", "method": {"name": "an optimally tuned hybrid, starting from the crystal as relaxed in r²SCAN", "program": "Our DFT code; Quantum ESPRESSO 7.5 and the patched development version 8.0dev_s227 for the tuning; Wannier90 4.0.3", "run_in": "an optimally tuned hybrid", "in_general": "It is a PBE-based variant of Wing et al.'s hybrid (arXiv:2012.03278). Exact exchange has a share 1/ε∞ at long range. At short range it is tuned until removing an electron from a valence Wannier function costs its level's depth. Elements beyond Ni bring spin–orbit coupling. On 16 simple solids' measured cells, ours missed measured gaps by 0.13 eV on average, 0.4 at worst, allowing for omitted zero-point motion. Quantum ESPRESSO gives the energies, Wannier90 the function, pydefect the images' term and our DFT code the bands. Our own scripts find the share and the function's level and spread, and take spin–orbit coupling and off-mesh edges from a simpler hybrid.", "caveats": ["With r²SCAN's permittivity in place of a hybrid's, this version's gaps lay 0.1 eV under the published method's on average in 16 solids, and 0.3 eV under at most.", "The starting structure is from Yan et al., Dalton Transactions, 2025, doi:10.1039/d5dt01100k, with one misprinted coordinate corrected.", "Our PAW files hold the 4f electrons of Pr in the core, as those of a trivalent ion, so its 4f moments and levels are left out unless a method treats that shell by name."]}, "notes": ["The crystal as relaxed in r²SCAN was calculated, with no atom moved, in a hybrid based on PBE whose share of exact exchange changes smoothly with the distance between electrons, from one value to another, and is half-way at 1.3 Å. That distance, set by a range parameter of 0.2 per bohr, is held fixed. Quantum ESPRESSO and Wannier90 tuned the share, and our DFT code gave the bands.", "The 4f electrons of Pr are held in the core, so this is the gap between the other bands, and any 4f level inside it is missed. The hybrid's stated error wasn't measured on such crystals.", "Our DFT code can't include spin–orbit coupling with that core."], "values": {"band_gap_by_the_optimally_tuned_hybrid_in_eV": 5.6, "excess_of_the_least_direct_gap_over_the_band_gap_by_the_optimally_tuned_hybrid_in_eV": null, "tuned_share_of_exact_exchange_at_short_range_in_%": 34.4, "spread_of_the_Wannier_function_that_it's_tuned_on_in_Å²": 1.99}, "structure": {"cell": {"a": 10.102, "c": 7.416}, "sites": [["Pr", "6h", 0.0299, 0.3851, 0.25], ["Ga", "6g", 0.8103, 0, 0], ["Ge", "4f", "1/3", "2/3", 0.008], ["O", "2c", "1/3", "2/3", 0.25], ["O", "6g", 0.177, 0, 0], ["O", "12i", 0.1599, 0.5043, 0.536], ["S", "6h", 0.0183, 0.6925, 0.25]], "relaxed_in": "r²SCAN", "starting_structure": "a measured one, from a paper's table"}, "notes_on_the_results": {"notes": ["At long range the share is 23.9%, the inverse of the electronic permittivity, which by perturbation theory in r²SCAN is 4.19, the mean of the principal values 4.03, 4.03 and 4.50.", "The share at short range was tuned on a Wannier function of the topmost isolated valence bands (38 per formula unit). Of the functions nearest to S, which make up 70% of the levels near the valence top, it had the highest mean level in a first trial. Its centre is at S, and its spread is 1.99 Å².", "In exact theory, taking an electron out of the highest filled level costs just that level's depth. A solid's bands are too spread out to show whether a hybrid obeys this, so it is asked of the function. In a cell of 84 atoms, with 0.45 eV added for the hole's periodic images, taking the electron out cost 0.09 eV more than the depth at a share of 30%, and 0.01 eV more than the depth at a share of 34%. A straight line through those gives the tuned share, 34.4%. An error of a tenth in the images' term would move that by 2.1 points.", "Band gap in the tuned hybrid, without spin–orbit coupling: 5.60 eV. Whether it is direct is left open, since the calculated cell is nearly 2 copies of a smaller one, whose bands it folds together."]}, "run_times": {"this_calculation": ["Our DFT code, r²SCAN DFPT permittivity and Born charges with their ground state (42 atoms, 3×3×3 k-mesh, 6×6×6 k-mesh for the field's response in a reduced basis): 8.1 min on 16 vCPUs (AMD EPYC).", "pydefect, image-charge correction: 2 s on 4 vCPUs (AMD EPYC).", "Our DFT code, PBE-based global hybrid single point with band energies (42 atoms, 12 k-points, bands at 4 k-points): 12 min on 16 vCPUs (Intel Xeon).", "Our DFT code, range-separated hybrid single point (42 atoms, 12 k-points): 5.2 min on 16 vCPUs (Intel Xeon)."]}}